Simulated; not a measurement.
{"formula": "MgCoCl4·8H2O", "space_group": "P-1", "property": "orbital make-up of the electronic states", "method": {"name": "r²SCAN+U+rVV10 (U = 2.3 eV on Co), with Löwdin's projections of the states", "program": "our DFT code", "known_error": "In our tests on eleven compounds of Cr to Ni, VASP's U, which acts on other orbitals than our DFT code's, gave the d states 1 to 9 points more of the valence edge, in one made the lowest empty state another band's, and moved the d states' centre up by up to 0.4 eV and the anion's p down by up to 0.6 in the five where those were compared, while another choice of orbitals often changes a share by 10 to 60% of itself."}, "notes": ["Our DFT code projects the states on free atoms' orbitals, made orthogonal by Löwdin's method, and our own script averages over energy, so counts and shares are approximate.", "A shell's centre is the mean energy of the middle 80% of its filled states, over all its element's atoms, and its marks are the means around their 10% and 90% points. Its count includes its share of the bonds, so a formally empty shell has one too.", "What a shell has below the lowest energy that is counted, as in the 2s bands of N, O and F, is left out, so its count can be short.", "Energies are from the valence-band top, and states are counted down to −12 eV. A shell may have gaps between its marks, so its centre is a mean and needn't be a level. Weight in a distant band can pull a mark far out, and the centre too.", "The U lowers the filled states of the shell that it acts on and raises the empty ones, so these figures depend on its size.", "The shares of the highest filled and the lowest empty state are means over any states that are degenerate with them. Those within 0.3 eV can differ, since a flatter band nearby can outweigh that state.", "The rest of the states lies in shells that aren't named, such as most elements' outer s, or in no orbital, as between the atoms. Most metals' empty p shells aren't projected on, so their neighbours' counts and shares take in part of that weight.", "The remaining notes are on the crystal's structure and ground state.", "In our tests on oxides, the gap in r²SCAN with a U missed measured ones by 0.5 eV on average, and was about as often too wide as too narrow.", "r²SCAN+U+rVV10 can choose the wrong magnetic order, or give one to a crystal that really has none."], "caution": "The crystal's structure or ground state is in some doubt; see the notes after the results.", "structure": {"cell": {"a": 5.975, "b": 6.265, "c": 8.345, "alpha": 80.91, "beta": 89.91, "gamma": 82.74}, "sites": [["Mg", "1a", 0, 0, 0], ["Co", "1h", 0.5, 0.5, 0.5], ["O", "2i", 0.0989, 0.6793, 0.0967], ["O", "2i", 0.1719, 0.9416, 0.7947], ["O", "2i", 0.2425, 0.7442, 0.4354], ["O", "2i", 0.2904, 0.0951, 0.0883], ["H", "2i", 0.0145, 0.4037, 0.8494], ["H", "2i", 0.0946, 0.7311, 0.4839], ["H", "2i", 0.2233, 0.0437, 0.707], ["H", "2i", 0.2385, 0.6375, 0.1598], ["H", "2i", 0.2463, 0.7958, 0.7855], ["H", "2i", 0.2829, 0.1612, 0.1866], ["H", "2i", 0.2684, 0.8955, 0.4331], ["H", "2i", 0.3708, 0.1869, 0.0093], ["Cl", "2i", 0.2482, 0.2373, 0.4401], ["Cl", "2i", 0.378, 0.459, 0.7834]], "relaxed_in": "r²SCAN+U+rVV10 (U = 2.3 eV on Co)", "starting_structure": "a calculated one from the Materials Project"}, "values": {"filled_shells": {"Co 3d": {"electrons_per_atom": 7.2, "centre_eV": -2.24, "lower_mark_eV": -4.5, "upper_mark_eV": -0.1}, "O 2p": {"electrons_per_atom": 5.1, "centre_eV": -4.42, "lower_mark_eV": -7.8, "upper_mark_eV": -1.6}, "H 1s": {"electrons_per_atom": 0.4, "centre_eV": -7.22, "lower_mark_eV": -7.9, "upper_mark_eV": -3.7}, "Cl 3p": {"electrons_per_atom": 5.6, "centre_eV": -1.39, "lower_mark_eV": -3.0, "upper_mark_eV": -0.5}}, "shares_within_0.3_eV_of_the_valence_band_top_percent": {"Co 3d": 51, "Cl 3p": 42, "O 2p": 5, "H 1s": 1, "the rest": 1}, "shares_within_0.3_eV_of_the_conduction_band_bottom_percent": {"Co 3d": 95, "O 2p": 2, "Cl 3p": 1, "the rest": 1}, "shares_of_the_highest_filled_state_percent": {"Cl 3p": 61, "Co 3d": 32, "O 2p": 5, "the rest": 1}, "shares_of_the_lowest_empty_state_percent": {"Co 3d": 95, "O 2p": 2, "Cl 3p": 1, "the rest": 2}}, "ground_state": {"method": "r²SCAN+U+rVV10", "program": "our DFT code", "energy_above_hull_meV_per_atom": 0, "magnetic_order": "antiferromagnetic"}, "notes_on_the_results": {"notes": ["The remaining notes are on the crystal's structure and ground state.", "The electrons with a U may settle in several states, and this is the lowest that a search found in this cell."]}, "run_times": {"this_property": ["Our DFT code, r²SCAN+U+rVV10 single point with density of states (60 atoms, 36 k-points, 392-point k-mesh for the density of states, spin-polarised): 8.3 min on 16 vCPUs (AMD EPYC)."]}}